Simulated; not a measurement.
{"formula": "Ba3MgGa4", "space_group": "Pmmn", "property": "electric field gradients and quadrupole couplings", "method": {"name": "r²SCAN", "program": "dft", "known_error": "In our tests on 74 crystals, 83 quadrupole couplings of various elements lay typically 10% from the measured ones, and within 25% four times in five, though small ones can be far off."}, "notes": ["The gradients are for atoms at rest. Vzz is the tensor's principal value of largest size. A coupling is the size of eQVzz/h, for the isotope's tabulated quadrupole moment Q (Stone, IAEA, INDC(NDS)-0833, 2021). A site's number counts its element's sites in the structure's order."], "caution": "Some of these results are doubtful; see the notes after them.", "values": {"sites": {"Ba1": {"Vzz_1e21_V_per_m2": 21.5, "asymmetry": 0.3, "isotope": "137Ba", "quadrupole_coupling_size_MHz": 122, "highest_NQR_line_MHz": 62.1}, "Ba2": {"Vzz_1e21_V_per_m2": -8.96, "asymmetry": 0.72, "isotope": "137Ba", "quadrupole_coupling_size_MHz": 51.1, "highest_NQR_line_MHz": 27.7}, "Mg": {"Vzz_1e21_V_per_m2": 2.02, "asymmetry": 0.65, "isotope": "25Mg", "quadrupole_coupling_size_MHz": 9.74, "highest_NQR_line_MHz": 2.73}, "Ga1": {"Vzz_1e21_V_per_m2": 1.65, "asymmetry": 0.18, "Vzz_axis": "at 83° to its shortest bond (to Ga)", "isotope": "69Ga", "quadrupole_coupling_size_MHz": 6.82, "highest_NQR_line_MHz": 3.43}, "Ga2": {"Vzz_1e21_V_per_m2": -4.89, "asymmetry": 0.95, "Vzz_axis": "at 59° to its shortest bond (to Ga)", "isotope": "69Ga", "quadrupole_coupling_size_MHz": 20.2, "highest_NQR_line_MHz": 11.5}}}, "structure": {"origin_choice": 2, "cell": {"a": 6.278, "b": 12.783, "c": 6.202}, "sites": [["Ba", "2a", 0.25, 0.25, 0.0562], ["Ba", "4e", 0.25, 0.0094, 0.6876], ["Mg", "2b", 0.25, 0.75, 0.7858], ["Ga", "4e", 0.25, 0.6418, 0.1923], ["Ga", "4f", 0.0182, 0.25, 0.5553]], "relaxed_in": "r²SCAN", "starting_structure": "a calculated one from the Alexandria database"}, "ground_state": {"method": "r²SCAN", "program": "dft", "energy_above_hull_meV_per_atom": 91, "magnetic_order": "none"}, "notes_on_the_results": {"notes": ["By Löwdin's projections, Ga1's p orbital along the axis of Vzz holds 0.78 electrons, and the two across it 0.79 each on average; Ga2's p orbital along the axis of Vzz holds 0.92 electrons, and the two across it 0.72 each on average. These counts move charge from anions to cations, so they compare only between sites with like neighbours, and to about 0.03 electron. In our tests an imbalance of under 0.2 electron followed the gradient poorly.", "At Ba1, Ba2 and Mg, a coarser mesh of k-points may change the gradient by up to a quarter, or by 0.04 × 10²¹ V/m² where it is small.", "Where the asymmetry is near 1, Vzz's sign and axis say little."]}, "run_times": {"this_property": ["r²SCAN single point with electric field gradients, 2 runs (16 atoms): 13 s (384 k-points) and 20 s (180 k-points) on 16 vCPUs.", "r²SCAN single point (16 atoms, 180 k-points): 11 s on 16 vCPUs (AMD EPYC).", "Together these used 12 vCPU-minutes."]}}